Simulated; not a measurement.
{"fragment": "CHCHCHCHCCH", "formula": "C6H5", "face": "Cu(111)", "about": "Part of a network of reactions for the thermal atomic layer deposition of Cu on itself. The slab was cut from the crystal at rev-vdW-DF2's lattice (a = 3.608 Å), and is 6.2 Å thick, with its lowest 50% of atoms held. In rev-vdW-DF2's tests of this slab with Cl, CO and an adatom, a finer k-mesh than the energies' moved an energy of adsorption by up to 0.02 eV (1.4%), a wider cell (where the site was the same) by 0.03 eV (2.2%), and more held layers by 0.04 eV (3.0%), where the percentages are of those energies' mean size.", "method": "Plane-wave PAW DFT. rev-vdW-DF2 made the structures and vibrations, from starts that learned potentials proposed, and r²SCAN+rVV10, optB88-vdW and RPBE are single points on those structures. optB88-vdW is close kin to rev-vdW-DF2, so their agreement shows little, and RPBE has no dispersion, so it binds large fragments too weakly. A star marks what is adsorbed. Each fragment is alone in its cell on a clean face, where a film that grows is crowded and rough. Energies are electronic, with no zero-point energy unless they say so. The slab is Cu64, with its lowest 32 atoms held, in a cell of 0.90 nm² by 22.5 Å, with a dipole correction. Its k-mesh is 2×2 shifted for structures and 4×4 shifted for energies, which are extrapolated from a Gaussian smearing of 0.2 eV. Each energy had a search for lower electronic states. rev-vdW-DF2's also tested for a magnet, and the other methods have spin only where it found one. Free molecules and solids were relaxed in rev-vdW-DF2 too, in cells and meshes of their own, and each method has one cutoff for them and the slab. Atoms count as bonded within 1.22 times the sum of their covalent radii plus 0.1 Å, and hollows of different stacking aren't told apart. Wavenumbers are with the slab held still, so by the reduced mass the stretch of a bond to one of its atoms is too low, by up to about half where that atom is much the lighter.", "search": "The learned potential PET-MAD relaxed 112 starts, which were made by docking it at random sites. It then tried 96 changes to the lowest. Another learned potential relaxed 144 more starts. DFT relaxed 5 of the proposed structures.", "known_errors": ["Against 9 binding energies of H, O and small molecules on Ru, Rh and Ir, derived from measurements, the mean absolute error was 0.33 eV (29% of the mean size) in rev-vdW-DF2, 0.49 (43%) in r²SCAN+rVV10, 0.33 (29%) in optB88-vdW and 0.29 (25%) in RPBE. In rev-vdW-DF2, all of them were too strong. RPBE's error is mostly that of NH₃ and two alkanes, which it binds too weakly or not at all. In rev-vdW-DF2, 7 differences between them of over 0.2 eV (0.61 on average) were 25% off, and 100% had the right sign. So rev-vdW-DF2 missed our pass mark (0.2 eV and 25%, with differences under 50% off and 85% right in sign). Trends between faces are barely tested. No measured case had a halogen, a precursor or a large ligand, or was on Mo or a compound.", "A random 75 early fragments were searched again, about three times as hard and from another seed. In rev-vdW-DF2 that found a state over 0.1 eV lower (3% of a mean formation energy) in 6 of them, by at most 0.8 eV. The larger ones among them had had about 50 to 65 starts on PET-MAD, where later ones have 112."], "first_starts_that_became_something_else_on_PET-MAD": {"cyclo[CCHCHCHCHCH]*": 6, "cyclo[C(CH)CHCHCHCH]*": 5, "CHCHCHCHCHC*": 3, "cyclo[CH(CCH)CHCHCH]*": 1, "others": 1}, "formation_energy_eV": {"reaction": "6 CH4(g) → CHCHCHCHCCH* + 9.5 H2(g)", "rev-vdW-DF2": 8.56, "r²SCAN+rVV10": 8.86, "optB88-vdW": 8.66, "RPBE": 10.76, "range": "2.20 eV, 24% of their mean size (0.30 eV without RPBE)", "signs": "agree"}, "in_rev-vdW-DF2": {"bonded": "C to 3 Cu (×3); C to 1 Cu (×3)", "bonds_to_the_slab_Å": {"C1–Cu(s)": [2.09, 2.1, 2.16], "C3–Cu(s)": [2.05, 2.15, 2.29], "C4–Cu(s)": [2.18], "C6–Cu(s)": [2.38], "C8–Cu(s)": [2.22], "C10–Cu(s)": [1.99, 2.19, 2.3]}, "own_bonds_Å": {"C1–C3": 1.36, "C3–C4": 1.41, "C4–C6": 1.43, "C6–C8": 1.44, "C8–C10": 1.41}, "bader_charge_e": -1.05, "bader_charges_e": {"C1": -0.3, "C3": -0.36, "C4": -0.04, "C6": -0.13, "C8": -0.07, "C10": -0.37}, "work_function_eV": {"clean": 5.02, "with_it": 4.16}, "d_band_centre_of_the_bonded_atoms_when_clean_eV": -2.44, "largest_move_of_a_slab_atom_Å": 0.17, "wavenumbers_cm-1": "125 145 194 216 227 272 289 339 377 408 432 467 565 709 724 767 866 896 935 975 1039 1120 1161 1194 1216 1326 1408 1546 2735 2885 2971 2988 3028", "poses_and_their_eV_above_it_on_the_structures_mesh": [["C to 3 Cu (×3)", 0.0], ["C to 3 Cu (×3); C to 1 Cu (×3)", 0.0], ["C to 3 Cu (×3)", 0.05]], "structure_Å": "C1 0.00 0.00 1.55; H2 -0.46 -0.37 2.48; C3 1.28 0.46 1.54; C4 2.43 0.98 2.16; H5 2.35 1.91 2.75; C6 3.72 0.40 1.93; H7 3.72 -0.70 1.75; C8 5.00 0.97 2.23; H9 5.02 1.80 2.96; C10 6.20 0.52 1.65; H11 7.09 0.92 2.16; Cu(s) -1.29 -0.76 0.09; Cu(s) 1.21 -0.91 0.02; Cu(s) -0.16 1.50 0.10; Cu(s) 2.43 1.45 0.03; Cu(s) 3.76 -0.83 -0.11; Cu(s) 5.02 1.49 0.08; Cu(s) 6.33 -0.80 0.17; Cu(s) 7.53 1.48 0.03"}, "run_times": ["a search for a fragment's poses with the learned potential PET-MAD (75 atoms): 1,505 s on 16 vCPUs (Intel Xeon).", "relaxations with a learned potential, and not DFT (75 atoms): 34 s on one shared H100.", "rev-vdW-DF2 relaxation of a slab, 6 runs (64 to 75 atoms): 33 to 187 s each on 16 vCPUs (AMD EPYC, Intel Xeon).", "rev-vdW-DF2 single point on a slab, with a search for lower electronic states, 4 runs (64 to 75 atoms): 61 to 501 s each on 16 vCPUs (AMD EPYC, Intel Xeon).", "r²SCAN+rVV10 single point on a slab, with a search for lower electronic states, 2 runs (64 to 75 atoms): 156 to 685 s each on 16 vCPUs (AMD EPYC, Intel Xeon).", "optB88-vdW single point on a slab, with a search for lower electronic states, 2 runs (64 to 75 atoms): 51 to 61 s each on 16 vCPUs (AMD EPYC).", "RPBE single point on a slab, with a search for lower electronic states, 2 runs (64 to 75 atoms): 42 to 170 s each on 16 vCPUs (AMD EPYC, Intel Xeon).", "rev-vdW-DF2 force constants of an adsorbate by finite differences in the DFT code, 2 runs (75 atoms): 397 to 881 s each on 16 vCPUs (AMD EPYC, Intel Xeon)."]}